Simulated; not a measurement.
{"formula": "ZrPd5", "space_group": "C2/m", "property": "relaxed structure and formation energy", "method": {"name": "r²SCAN", "program": "dft", "known_error": "On alloys and other crystals with few anions or none in our tests, it missed measured formation enthalpies by 0.05 eV per atom and volumes by 1.5% on average. Its competing phases and elements may have used any of our builds. Put on one zero, their energies agreed within 0.13 meV per atom in nine of ten, but about one magnetic run in fifty ended in another state."}, "notes": ["A learned potential took the relaxation's first steps, and DFT finished it. No distortion of lower symmetry was looked for, except any that an order of spins or orbitals brings, so the crystal may be unstable against one.", "The hull is built from a list of measured and predicted phases of these elements, in the same method. Most of those were relaxed by a learned potential and then loosely by DFT, which in a few left the potential's cell as it was.", "In our tests the cohesive energies of 22 transition metals missed by 0.4 eV per atom on average, and a compound carries its elements' errors in proportion.", "The states at the Fermi level are averaged over about 0.1 eV.", "A label such as Pd1 counts that element's sites, in the structure's order.", "The formation energy is relative to ω-Zr (lower in r²SCAN than its usual form) and fcc Pd (ferromagnetic in r²SCAN, unlike the real metal; the moments lower that metal by about 10 meV per Pd atom)."], "values": {"formation_energy_eV_per_atom": -0.599, "energy_above_hull_meV_per_atom": 18, "cohesive_energy_eV_per_atom": 4.96, "band_gap_eV": 0.0, "states_at_fermi_level_per_eV_per_atom": 0.38, "unenhanced_sommerfeld_coefficient_mJ_per_K2_per_mol_of_atoms": 0.89, "density_g_per_cm3": 10.99, "volume_Å3_per_atom": 15.7, "magnetic_order": "none", "dimensions_of_bonding": 3, "is_polar": false, "nearest_neighbours_Å": {"Pd–Pd": 2.79, "Zr–Pd": 2.8}, "neighbours": {"Zr": "12 Pd (4 at 2.80, 6 at 2.81 and 2 at 2.83 Å) [cuboctahedron]", "Pd1": "10 Pd (4 at 2.79 and 6 at 2.82 Å) and 2 Zr at 2.81 Å [cuboctahedron]", "Pd2": "10 Pd at 2.79 to 2.84 Å and 2 Zr at 2.80 Å [cuboctahedron]", "Pd3": "9 Pd at 2.79 to 2.85 Å and 3 Zr (2 at 2.81 and 1 at 2.83 Å) [cuboctahedron]"}, "shortest_distances_of_other_pairs_Å": {"Zr–Zr": 3.97}, "lowest_mixture_of_other_formulas": [{"formula": "ZrPd8", "space_group": "I4/mmm", "share_of_atoms": 0.6, "formation_energy_eV_per_atom": -0.439, "structure_is_by_analogy": true}, {"formula": "ZrPd3", "space_group": "P6_3/mmc", "share_of_atoms": 0.4, "formation_energy_eV_per_atom": -0.847, "structure_is_from": "the Materials Project"}], "energy_above_that_mixture_meV_per_atom": 3}, "structure": {"cell": {"a": 8.896, "b": 3.968, "c": 5.615, "beta": 108.14}, "sites": [["Zr", "2a", 0, 0, 0], ["Pd", "2c", 0, 0, 0.5], ["Pd", "4i", 0.3335, 0, 0.6705], ["Pd", "4i", 0.3351, 0, 0.1716]], "relaxed_in": "r²SCAN", "before_relaxation": {"source": "a calculated one from the Alexandria database", "space_group": "C2/m", "cell": {"a": 8.976, "b": 3.998, "c": 5.686, "beta": 108.2}, "sites": [["Zr", "2a", 0, 0, 0], ["Pd", "2c", 0, 0, 0.5], ["Pd", "4i", 0.3334, 0, 0.6702], ["Pd", "4i", 0.3352, 0, 0.1712]]}}, "notes_on_the_results": {"notes": ["The crystal lies 18 meV per atom above another structure of this formula, one built by analogy with a form of HfPd₅, in space group Cmmm. That structure has a formation energy of −0.617 eV per atom and 15.7 Å³ per atom, and is listed with 6 atoms in its primitive cell. On its own mesh of k-points, that structure's gap is zero in r²SCAN.", "No lower state came from starting with parallel spins."]}, "run_times": {"relaxation_and_ground_state": ["The learned potential PET-MAD, first guess at the structure, which DFT may not use (6 atoms): 10 s on 4 vCPUs (Intel Xeon).", "r²SCAN single point, 5 runs (6 atoms): from 16 s (108 k-points, spin-polarised) to 41 s (972 k-points) on 4 vCPUs (Intel Xeon), summing to 2.1 min.", "r²SCAN relaxation (6 atoms, 480 k-points, 6 steps): 11 s on 16 vCPUs (Intel Xeon).", "r²SCAN single point with band energies (6 atoms, 480 k-points, bands at 596 k-points): 7 s on 16 vCPUs (AMD EPYC).", "Together these used 14 vCPU-minutes."]}}